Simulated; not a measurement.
{"formula": "ZnSnN2", "space_group": "I-42d", "property": "point defect", "of": {"defect": "Li on Zn's site"}, "method": {"name": "HSE06 supercell at one k-point, with the atoms held where r²SCAN left them after a search in PBEsol, and corrected for its size", "program": "VASP 6.6.1, with our DFT code for the band gap and the permittivities, and pydefect 0.10.1 for the correction", "known_error": "Only two deep acceptors' levels were checked, which were 0.06 and 0.13 eV deeper than measured."}, "notes": ["Only the nearest neighbours are listed, so longer bonds may be left out.", "A shallow level's depth isn't the hybrid's own, since the model takes its mass and permittivity from the study in r²SCAN."], "caution": "Some of these results are doubtful; see the notes after them.", "values": {"host_band_gap_eV": 1.17, "stable_charges": [0, -1], "transition_levels": [{"charges": "0/-1", "above_valence_band_eV": 0.05, "below_conduction_band_eV": 1.12, "kind": "shallow acceptor"}]}, "structure": {"cell": {"a": 4.745, "c": 9.575}, "sites": [["Zn", "4a", 0, 0, 0], ["Sn", "4b", 0, 0, 0.5], ["N", "8d", 0.2468, 0.25, 0.125]], "relaxed_in": "r²SCAN", "starting_structure": "a calculated one from the Open Quantum Materials Database"}, "ground_state": {"method": "r²SCAN", "program": "our DFT code", "energy_above_hull_meV_per_atom": 8, "magnetic_order": "none"}, "notes_on_the_results": {"notes": ["Charges from +1 to −1 were calculated, in a supercell of 64 atoms whose images lie 9.5 Å apart. There, at one mean-value k-point, away from Γ, VASP relaxed ten defect structures with PBEsol, and then, with r²SCAN, the best at each charge that the defect held. A relaxation stops, often at its first step in the second functional, once it is predicted to gain under 4 meV more in the first or 8 meV in the second, and that gain is counted. One that runs out of steps may have up to 50 meV left. The size correction (after Kumagai and Oba) uses a static permittivity of 12.5 to 12.8 by axis, from our DFT code's perturbation theory with r²SCAN. That functional gives this crystal a direct gap of only 0.39 eV, so the permittivity is a rough one, from a coarse k-mesh that avoids the points of high symmetry.", "VASP then ran HSE06 on two of the defect's structures and on the perfect cell, with the atoms held. Those are the states that were stable in r²SCAN or might become so, and the hybrid hasn't tested any other charge. The valence-band top is the perfect cell's highest level, moved by r²SCAN's step from its k-point to the true top, and the gap of 1.2 eV is HSE06's by our DFT code. These values leave out spin–orbit coupling, which hardly changes the ground state's gap.", "As the Fermi level rises through the gap, the defect's charge goes from 0 to −1. (0/−1) is shallow: no deeper state of its hole was found, and a hydrogen-like model with a calculated band mass of 0.63 free-electron masses binds it by roughly 0.054 eV. No positive state was found to be stable in the gap.", "Counting from the valence-band top, the study from r²SCAN's energies, in the same gap, has (0/−1) shallow, about 0.054 eV from the valence-band top by a hydrogen-like model.", "At a charge of −1, it has 4 N at 2.06 to 2.09 Å, where Zn had 4 N at 2.05 Å.", "In HSE06 some of the charge is in a band at a charge of 0, so that state is left out.", "These further numbers aren't settled. A state at a charge of 0 isn't counted, since some of the charge is in a band. If it is counted, then by HSE06's own states, at 0 and −1, (0/−1) lies 0.17 eV above the valence-band top. The energy of so spread a hole depends on the cell. At its one k-point, the perfect crystal's highest filled level lies 0.13 eV below the valence-band top, and the hole gains up to 0.15 eV by exchange with itself.", "The remaining notes are on the crystal's structure and ground state.", "The crystal lies 8 meV per atom above another structure of this formula, one from the Materials Project in space group Pna2_1.", "In r²SCAN, a gap as narrow as this crystal's is often half the real one, or less."]}, "run_times": {"this_property": ["Our DFT code, r²SCAN single point (8 atoms, 75 k-points): 5 s on 4 vCPUs (AMD EPYC).", "Our DFT code, HSE06 single point (8 atoms, 147 k-points): 7.5 min on 16 vCPUs (AMD EPYC).", "Our DFT code, r²SCAN single point with band energies (8 atoms, 6×6×6 k-mesh, bands at 4 k-points): 9 s on 4 vCPUs (AMD EPYC).", "Our DFT code, r²SCAN DFPT permittivity and Born charges with their ground state (8 atoms, 75 k-points): 3.1 min on 4 vCPUs (AMD EPYC).", "Our DFT code, r²SCAN DFPT Γ-point phonons with their ground state (8 atoms, 75 k-points): 10 min on 4 vCPUs (AMD EPYC).", "pydefect, finite-size charge corrections, 11 runs: 2 to 3 s each on 4 vCPUs, summing to 27 s.", "Its runs, timed or not, include those on the perfect crystal, and the semilocal search for the defect's structures."]}}